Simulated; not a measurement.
{"formula": "La2Ru5Si4", "space_group": "Fmmm", "property": "orbital make-up of the electronic states", "method": {"name": "r²SCAN, with Löwdin's projections of the states", "program": "our DFT code", "known_error": "In our tests on 61 crystals, our DFT code and VASP agreed within 0.05 eV on a centre and 1 point on a share nine times in ten, but another choice of orbitals often changes a share by 10 to 60% of itself, and typically moves a centre by 0.1 eV, or by 0.3 for an early metal's d and 0.7 for a metal's p."}, "notes": ["Our DFT code projects the states on free atoms' orbitals, made orthogonal by Löwdin's method, and our own script averages over energy, so counts and shares are approximate.", "A shell's centre is the mean energy of the middle 80% of its filled states, over all its element's atoms, and its marks are the means around their 10% and 90% points. Its count includes its share of the bonds, so a formally empty shell has one too.", "Energies are from the Fermi level, and states are counted down to −12 eV, or −17 for La 5d and Si 3p. A shell may have gaps between its marks, so its centre is a mean and needn't be a level. Weight in a distant band can pull a mark far out, and the centre too.", "Densities of states are of both spins, and are converged to about 5%, except beside narrow peaks and in dips. Those at the Fermi level are averaged over about 0.1 eV, so beside a steep edge they take in its tail.", "The rest of the states lies in shells that aren't named, such as most elements' outer s, or in no orbital, as between the atoms. Most metals' empty p shells aren't projected on, so their neighbours' counts and shares take in part of that weight.", "The d shell of La is wide enough to take in part of the neighbours' states, so its weight in the filled states and at the Fermi level can be too high.", "The f shell of La is empty in the free atom, so its count is mixed in from other states, and its weight in the filled states and at the Fermi level depends much on the projection."], "structure": {"cell": {"a": 5.921, "b": 10.304, "c": 12.679}, "sites": [["La", "8i", 0, 0, 0.3693], ["Ru", "4a", 0, 0, 0], ["Ru", "8e", 0.25, 0.25, 0], ["Ru", "8f", 0.25, 0.25, 0.25], ["Si", "16m", 0, 0.1566, 0.1307]], "relaxed_in": "r²SCAN", "starting_structure": "a calculated one from the Alexandria database"}, "values": {"filled_shells": {"La 5d": {"electrons_per_atom": 2.0, "centre_eV": -2.5, "lower_mark_eV": -6.9, "upper_mark_eV": -0.6}, "La 4f": {"electrons_per_atom": 0.2, "centre_eV": -1.69, "lower_mark_eV": -4.4, "upper_mark_eV": -0.4}, "Ru 4d": {"electrons_per_atom": 7.5, "centre_eV": -2.53, "lower_mark_eV": -5.2, "upper_mark_eV": -0.8}, "Si 3p": {"electrons_per_atom": 2.6, "centre_eV": -3.7, "lower_mark_eV": -5.8, "upper_mark_eV": -1.3}}, "states_at_the_fermi_level_per_eV_per_atom": 0.18, "mean_states_per_eV_per_atom_in_ranges_from_the_fermi_level": {"−1.5 to 0 eV": 0.85, "−0.3 to 0 eV": 0.27, "0 to 0.3 eV": 0.21, "0 to 1.5 eV": 0.44}, "shares_at_the_fermi_level_percent": {"Ru 4d": 42, "La 5d": 24, "Si 3p": 20, "La 4f": 3, "the rest": 11}, "states_at_the_fermi_level_per_eV_per_atom_of_its_element": {"La 5d": 0.24, "La 4f": 0.028, "Ru 4d": 0.16, "Si 3p": 0.095}}, "ground_state": {"method": "r²SCAN", "program": "our DFT code", "energy_above_hull_meV_per_atom": 36, "magnetic_order": "none"}, "notes_on_the_results": {"notes": ["Within 1.5 eV of the Fermi level the density of states, per eV and atom and averaged over about 0.1 eV, is highest (1.25) at −0.95 eV. Within 1.5 eV of the Fermi level it is lowest (0.18) at the Fermi level."]}, "run_times": {"this_property": ["Our DFT code, r²SCAN single point with density of states (11 atoms, 8×8×8 k-mesh, 14×14×14 k-mesh for the density of states): 41 s on 16 vCPUs (AMD EPYC)."]}}